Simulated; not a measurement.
{"formula": "Hg3FeO2F6", "space_group": "R-3m", "property": "relaxed structure and formation energy", "method": {"name": "r²SCAN+U+rVV10 (U = 2.5 eV on Fe)", "program": "dft", "known_error": "On oxides and halides with a U in our tests, it missed measured formation enthalpies by 0.03 eV per atom and volumes by 2% on average; but in 131 F-rich crystals, r²SCAN+rVV10, mostly without a U, made every volume smaller than the measured one, by 6% on average. Its competing phases and elements may have used any of our builds. Put on one zero, their energies agreed within 0.13 meV per atom in nine of ten, but about one magnetic run in fifty ended in another state."}, "notes": ["A learned potential took the relaxation's first steps, and DFT finished it. No distortion of lower symmetry was looked for, except any that an order of spins or orbitals brings, so the crystal may be unstable against one.", "The values with spin–orbit coupling rest on a further run, with no atom moved and the spins started along c. All the others leave it out.", "The hull is built from a list of measured and predicted phases of these elements, in the same method. Most of those were relaxed by a learned potential and then loosely by DFT, which in a few left the potential's cell as it was.", "The energies of the metals with a U, and of O₂, F₂ and Cl₂, each have a shift that is fitted to measured formation enthalpies.", "In our tests on fluorides of Cr and Co, the method favoured the metal's higher valence by about 0.2 eV per metal atom, which bears on the energy above the hull.", "The states at the Fermi level are averaged over about 0.1 eV.", "Our list of phases has no other structure of this formula, so none was compared.", "r²SCAN+U+rVV10 can choose the wrong magnetic order, or give one to a crystal that really has none."], "caution": "Some of these results are doubtful; see the notes after them.", "values": {"formation_energy_eV_per_atom": -1.565, "energy_above_hull_meV_per_atom": 65, "band_gap_eV": 0.0, "states_at_fermi_level_per_eV_per_atom": 0.38, "unenhanced_sommerfeld_coefficient_mJ_per_K2_per_mol_of_atoms": 0.91, "density_g_per_cm3": 8.17, "volume_Å3_per_atom": 13.61, "magnetic_order": "ferromagnetic", "kind_of_order_is_decided_in_this_method": true, "net_moment_μB_per_formula_unit": 5.71, "formation_energy_with_spin_orbit_eV_per_atom": -1.562, "band_gap_with_spin_orbit_eV": 0.0, "states_at_fermi_level_with_spin_orbit_per_eV_per_atom": 0.36, "dimensions_of_bonding": 2, "is_polar": false, "nearest_neighbours_Å": {"Fe–F": 1.93, "Hg–O": 2.1}, "neighbours": {"Hg": "2 O at 2.10 Å (180° apart) and 6 F (2 at 2.54 and 4 at 2.62 Å)", "Fe": "6 F at 1.93 Å [FeF₆ octahedron]", "O": "3 Hg at 2.10 Å", "F": "1 Fe at 1.93 Å and 3 Hg (1 at 2.54 and 2 at 2.62 Å)"}, "shortest_distances_of_other_pairs_Å": {"Hg–Hg": 3.63, "Hg–Fe": 3.63}, "lowest_mixture_of_other_formulas": [{"formula": "Hg2OF2", "space_group": "Cmcm", "share_of_atoms": 0.625, "formation_energy_eV_per_atom": -1.202, "structure_is_from": "our own calculations"}, {"formula": "FeF3", "space_group": "R-3c", "share_of_atoms": 0.333, "formation_energy_eV_per_atom": -2.635, "structure_is_from": "the Materials Project"}, {"formula": "O2", "share_of_atoms": 0.042}], "energy_above_that_mixture_meV_per_atom": 65}, "structure": {"cell": {"a": 7.257, "c": 10.74}, "sites": [["Hg", "9d", 0.5, 0, 0.5], ["Fe", "3b", 0, 0, 0.5], ["O", "6c", 0, 0, 0.163], ["F", "18h", 0.1269, 0.8731, 0.6012]], "relaxed_in": "r²SCAN+U+rVV10 (U = 2.5 eV on Fe)", "before_relaxation": {"source": "a calculated one, made by putting other elements into a structure from the Materials Project or the Crystallography Open Database and relaxing it with the learned potential PET-OMat", "space_group": "R-3m", "cell": {"a": 7.371, "c": 11.156}, "sites": [["Hg", "9d", 0.5, 0, 0.5], ["Fe", "3b", 0, 0, 0.5], ["O", "6c", 0, 0, 0.164], ["F", "18h", 0.1262, 0.8738, 0.5985]]}}, "notes_on_the_results": {"notes": ["Through its 2 O and 6 F, Hg shares edges with 8 Hg and 2 Fe, and corners with 2 Fe. Through its 6 F, Fe shares edges with 6 Hg, and corners with 6 Hg.", "The strongest bonds, judged by their lengths, form layers and separate FeF₆ groups, and the shortest contact between those is Hg–F at 2.54 Å.", "The formation energy is relative to solid Hg, Fe's fitted energy, O₂'s fitted energy and F₂'s fitted energy.", "Occupations of the d shells' natural orbitals, out of 1 for each spin, with U = 2.5 eV on Fe: Fe, majority 0.99 × 5 and minority 0.21 × 2, 0.08 × 3.", "The electrons with a U may settle in several states, and this is the lowest that a search found in this cell.", "Its Fermi level lies about 0.5 eV below a gap of about 1.2 eV, with 1 hole between them for every 12 atoms.", "The crystal comes out as a metal with its U, which suits insulators: a U favours moments, and an order of charges or orbitals that would open a gap can be missed."]}, "run_times": {"relaxation_and_ground_state": ["r²SCAN+U+rVV10 single point, 8 runs (12 atoms, spin-polarised): from 7 s (50 k-points) to 18 s (196 k-points, light settings) on 4 vCPUs, summing to 97 s.", "r²SCAN+U+rVV10 single point, 6 runs (spin-polarised, light settings): from 5 s (12 atoms, 112 k-points) to 36 s (24 atoms, 108 k-points) on 16 vCPUs, summing to 97 s.", "r²SCAN+U+rVV10 search for the lowest filling of the orbitals, 2 runs (12 atoms, 3×3×3 k-mesh, spin-polarised, light settings): 14 to 21 s each on 4 vCPUs.", "r²SCAN+U+rVV10 relaxation, 7 runs (spin-polarised): from 19 s (12 atoms, 200 k-points, 7 steps) to 1.9 min (48 atoms, 200 k-points, 2 steps) on 16 vCPUs, summing to 4.8 min.", "r²SCAN+U+rVV10 single point, 2 runs (12 atoms): 30 s (175 k-points, light settings) and 39 s (80 k-points, spin-polarised) on 4 vCPUs (AMD EPYC).", "r²SCAN+U+rVV10 single point with band energies, 2 runs (12 atoms, 800 k-points, spin-polarised): 16 s (bands at 6 k-points) and 25 s (bands at 158 k-points) on 16 vCPUs (Intel Xeon).", "r²SCAN+U+rVV10 single point with density of states (12 atoms, 112 k-points, 896-point k-mesh for the density of states, spin-polarised): 8 s on 16 vCPUs (AMD EPYC).", "r²SCAN+U+rVV10+SOC single point with density of states (12 atoms, 112 k-points, 896-point k-mesh for the density of states): 19 s on 16 vCPUs (AMD EPYC).", "Together these used 2.2 vCPU-hours."]}}